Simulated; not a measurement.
{"formula": "CoPO4·H2O", "space_group": "C2/c", "property": "magnetic ground state among collinear orders", "method": {"name": "r²SCAN+U (U = 2.3 eV on Co)", "program": "dft", "known_error": "On oxides and halides with a U in our tests, it told rightly whether a magnet has a net moment or is an antiferromagnet in 158 of 184, missed measured ordered moments by 0.3 μB on average, and gave an order to 10 of 11 that really have none. Its competing phases and elements may have used any of our builds. Put on one zero, their energies agreed within 0.13 meV per atom in nine of ten, but about one magnetic run in fifty ended in another state."}, "notes": ["The moments are spins alone, and a site's is that within a sphere whose radius is about 0.4 of its atom's shortest bond.", "A label such as O2 counts that element's sites, in the structure's order.", "In our tests on oxides, the gap in r²SCAN with a U missed measured ones by 0.5 eV on average, and was about as often too wide as too narrow."], "caution": "Some of these results are doubtful; see the notes after them.", "structure": {"cell": {"a": 6.561, "b": 7.933, "c": 7.305, "beta": 114.04}, "sites": [["Co", "4c", 0.25, 0.25, 0], ["H", "8f", 0.091, 0.0485, 0.6996], ["P", "4e", 0, 0.4211, 0.25], ["O", "4e", 0, 0.8772, 0.25], ["O", "8f", 0.0347, 0.3073, 0.094], ["O", "8f", 0.2108, 0.4716, 0.8508]], "relaxed_in": "r²SCAN+U (U = 2.3 eV on Co)", "starting_structure": "a guess, made by putting other elements into another crystal's structure, and relaxing or resizing it with learned potentials"}, "values": {"magnetic_order": "antiferromagnetic", "kind_of_order_is_decided_in_this_method": false, "net_moment_μB_per_formula_unit": 0.0, "site_moments_μB": {"Co": [3.0, -3.0], "O2": [0.14, -0.14], "O3": [0.06, -0.06]}, "list_of_orders": [{"order": "the ground state's order (spins opposed in all of the Co–Co pairs at 3.79 Å and none at 5.15 Å)", "energy_meV_per_magnetic_atom": -28}, {"order": "spins opposed in none of the Co–Co pairs at 3.79 Å and all at 5.15 Å", "energy_meV_per_magnetic_atom": -22}, {"order": "spins opposed in half of the Co–Co pairs at 3.79 Å and all at 5.15 Å", "energy_meV_per_magnetic_atom": -21}, {"order": "spins opposed in all of the Co–Co pairs at 3.79 Å and all at 5.15 Å", "energy_meV_per_magnetic_atom": -20}, {"order": "parallel spins", "energy_meV_per_magnetic_atom": 0}]}, "ground_state": {"method": "r²SCAN+U", "program": "dft", "energy_above_hull_meV_per_atom": 8}, "notes_on_the_results": {"notes": ["By their coarse meshes of k-points, the list's energies can be several meV off.", "Spins are opposed in all of the Co–Co pairs at 3.79 Å and in none at 5.15 Å. The spins form alternating (001) layers, 3.3 Å apart.", "This is the lowest state found from ten collinear starts. The list's distances and energies, per Co, are from rougher runs with fewer k-points, on the structure relaxed from parallel spins. With the full k-points, and relaxed only where that promised a gain, this state lies 28 meV per Co below parallel spins. Relaxing this order promised next to no gain, so its structure is the one to which the parallel start relaxed. The list leaves out further states, from −18.2 up.", "The electrons with a U may settle in several states, and this is the lowest that a search found in this cell."]}}